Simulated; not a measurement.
{"what": "The passage of one HCl molecule from the gas through graphene with a six-atom hole (one ring).", "series": ["Gases through graphene with a six-atom hole (one ring) (the gas changes)", "HCl through openings in graphene (the opening changes)", "HCl through sheets with a six-atom hole (one ring) (the sheet changes)"], "method": "Plane-wave PAW DFT in VASP 6.6.1, with Gaussian smearing of 0.05 eV, and a correction of the energy for the cell's dipole. Structures, and every value that names no other method, are from r²SCAN+rVV10 on a shifted 2×2 k-mesh, at its own lattice constant. Structures, paths and vibrations are on quicker settings (450 eV, coarser grids and softer datasets), and the values under energies are single points at 500 eV. At each minimum and top the next lower total moment was tried too. So was the next higher, if the free guest and the empty sheet have that much, if moments were opposed, or if the gap for turning a spin was under 1.2 eV. Where a low-lying state had two or more unpaired electrons on separate atoms, one start with those opposed was tried as well. The values of HSE06+D3(BJ), rev-vdW-DF2, RPBE+D3(0) are single points at those structures, from r²SCAN+rVV10's lowest spin state and any of another total within 0.4 eV, and not their own minima or saddles. D3 is added by the library dftd3, with no three-body term. Each value under energies includes the change that r²SCAN+rVV10 gave on a shifted 4×4 k-mesh. The periodic cell is neutral, with one guest, and the sheet free-standing, with no substrate or field. Spin is collinear, with no spin–orbit coupling. Energies are static, with no zero-point or thermal terms, except where they say so.", "search": "The learned potential PET-MAD-S 1.6 proposed the structures. It relaxed the gas from 36 random places and turns within the sheet, each at a fixed height and within 3.0 Å of the defect's middle, and from ten above it. From 0 of the lowest of those in which the gas and the sheet stayed whole, it pulled the gas out to both sides, which gave no whole way through. For its well, r²SCAN+rVV10 also relaxed the gas from just over that middle, in two turns. Minima were relaxed in r²SCAN+rVV10 with every atom free and the cell fixed. No way was tried on which the gas comes out in pieces or changes atoms with the sheet, and reactions weren't searched for, so a lower route or minimum may exist.", "lab_check": "This kind missed four of its five marks against measurements, in r²SCAN+rVV10, one of them only for want of two rates. The barriers out of bilayer silica's cage for Ar, Kr and Xe are 1% under, 11% over and 22% over those that we infer from release temperatures on Ru (Zhong et al., Adv. Funct. Mater. 29, 1806583), so their rise from Ar to Xe is 57% too steep. Ten wells on graphene are 19% deeper in all than values scaled from graphite's, and neon's twice as deep. Three wells' heights are within 4%. Of twelve measured limits on rates through perfect sheets, ten are met, and for two we have no rate. We found no measured barrier for a known vacancy, boundary or hole, so those are unchecked.", "known_errors": "The search can miss a lower path or minimum. Eight random cases were searched again, harder and from another seed: seven gave the same within 2 meV, and one a top 16% higher. In cells 1.8 times as large, three cases on graphene and h-BN had tops and wells within 7%. The other functionals are at the main one's lattice constant, so part of their spread is strain. In graphene and h-BN, RPBE gains about 0.8 eV for each Å by which the sheet's bonds lengthen in all, which can be most of a low barrier, and rev-vdW-DF2 a third of that. On the chalcogenides that turns the relaxations' noise into up to 0.01 eV, or all of helium's well. ", "definitions": "Energies count from the free, relaxed gas and the empty sheet, unless they say otherwise. The path runs from above the sheet to below it. A height is that of the gas's centre of mass over the sheet's middle plane, as that lies about the opening. A well is a minimum in which the gas is whole, and none of its atoms lies within 1.2 times their covalent radii's sum of one of the sheet's. A minimum that fails that test counts as bonded, but for a noble gas's. The energy that is simply called the well's is that of the lowest before the path's first hump, or where the faces are alike, of any deeper one after its last, whose mirror image would come first. One within the opening is any between the first and last humps, and can lie outside the sheet. The contacts are the shortest, and the tightest for the atoms' covalent radii, and needn't be whole shells. An element's widening is the mean move, away from the gas and within the sheet's plane, of its atom that is nearest to the gas and any up to 0.3 Å further. A tilt is the angle of the line from its Cl to its H from the upward normal.", "doubts": ["Some of these results are doubtful; see the notes after them."], "empty_sheet": {"cell": "C66", "lattice_constant_A": 2.456, "faces_are_alike": true, "widest_straight_channel_radius_to_the_nuclei_A": 2.92, "buckling_A": 0.0, "cell_moment_muB": 0, "largest_opposed_moments_in_the_atoms'_spheres_muB": {"r²SCAN+rVV10": [0.58, -0.58], "HSE06+D3(BJ)": [0.58, -0.58], "rev-vdW-DF2": [0.51, -0.51], "RPBE+D3(0)": [0.52, -0.52]}, "about": "It was relaxed from the lowest form that an earlier search, in our DFT code, had found from starts near the plain cut. One whose atoms have hopped to other sites could be lower.", "largest_move_as_the_opening_relaxed_A": 0.09}, "free_gas": {"bonds_A": ["Cl–H 1.276"], "moment_muB": 0}, "outcome": "There is no barrier to give, as the learned potential found no way on which the gas came through whole and left the sheet's atoms in their places. DFT didn't test that. The search met a minimum in which the gas has broken, 4.17 eV under the free gas in r²SCAN+rVV10, which includes any change in the sheet's own form. The barrier to that wasn't calculated.", "energies": {"well_over_the_free_gas_eV": {"r²SCAN+rVV10": -0.255, "HSE06+D3(BJ)": -0.252, "rev-vdW-DF2": -0.249, "RPBE+D3(0)": -0.235}, "bonded_minimum_over_the_free_gas_eV": {"r²SCAN+rVV10": -4.17, "HSE06+D3(BJ)": -4.52, "rev-vdW-DF2": -4.98, "RPBE+D3(0)": -4.61}}, "agreement": {"well_over_the_free_gas": "The 4 functionals span 0.020 eV (8% of r²SCAN+rVV10's value), and agree on the sign."}, "well": {"height_A": 2.26, "from_the_axis_A": 0.01, "tilt_degrees": 165, "own_bonds_A": ["Cl–H 1.284"], "closest_contacts_A": ["H to C 2.80", "H to C 2.95", "H to C 2.99", "Cl to C 3.72", "Cl to C 3.72", "Cl to C 3.72"], "bader_charge_e": -0.01, "largest_move_of_a_sheet_atom_A": 0.02, "cell_moment_muB": 0, "largest_opposed_moments_in_the_atoms'_spheres_muB": {"r²SCAN+rVV10": [0.58, -0.58], "HSE06+D3(BJ)": [0.58, -0.58], "rev-vdW-DF2": [0.52, -0.51], "RPBE+D3(0)": [0.52, -0.52]}}, "bonded_minimum": {"height_A": 0.0, "from_the_axis_A": 1.1, "tilt_degrees": 90, "own_bonds_A": ["Cl–H 2.598"], "closest_contacts_A": ["Cl to C 1.74", "H to C 1.08"], "bader_charge_e": 0.07, "largest_move_of_a_sheet_atom_A": 0.09, "cell_moment_muB": 0, "largest_opposed_moments_in_the_atoms'_spheres_muB": {"r²SCAN+rVV10": [0.56, -0.56], "HSE06+D3(BJ)": [0.56, -0.55], "rev-vdW-DF2": [0.5, -0.5], "RPBE+D3(0)": [0.51, -0.51]}}, "structures": {"about": "Cartesian positions in Å, from r²SCAN+rVV10, of the guest and then of 24 of the sheet's atoms about its way.", "cell": [[14.737, 0.0, 0.0], [-7.368, 12.762, 0.0], [0.0, 0.0, 14.0]], "empty": ["C -1.22 3.55 0.00", "C 0.00 2.92 0.00", "C 2.46 -2.83 0.00", "C 2.53 -1.46 0.00", "C 2.53 1.46 0.00", "C 3.68 0.71 0.00", "C 1.22 3.55 0.00", "C 2.46 2.83 0.00", "C 3.68 -0.71 0.00", "C -3.69 -3.55 0.00", "C -4.92 -1.42 0.00", "C -4.92 1.42 0.00", "C -3.68 0.71 0.00", "C -1.23 -4.97 0.00", "C -2.46 -2.83 0.00", "C -1.22 -3.55 0.00", "C -3.68 -0.71 0.00", "C -2.53 -1.46 0.00", "C -2.53 1.46 0.00", "C -3.69 3.55 0.00", "C -2.46 2.83 0.00", "C 1.23 -4.97 0.00", "C 0.00 -2.92 0.00", "C 1.22 -3.55 0.00"], "well": ["Cl 0.00 0.00 2.29", "H 0.28 0.19 1.05", "C -1.22 3.55 -0.01", "C 0.00 2.93 -0.01", "C 2.46 -2.83 0.00", "C 2.53 -1.46 -0.01", "C 2.53 1.46 -0.01", "C 3.68 0.71 0.00", "C 1.22 3.55 0.00", "C 2.46 2.83 0.00", "C 3.68 -0.71 0.00", "C -3.69 -3.55 0.00", "C -4.92 -1.42 0.00", "C -4.92 1.42 0.00", "C -3.68 0.71 -0.01", "C -1.23 -4.97 0.00", "C -2.46 -2.83 -0.01", "C -1.22 -3.55 -0.01", "C -3.68 -0.71 -0.01", "C -2.53 -1.46 -0.01", "C -2.53 1.46 -0.01", "C -3.69 3.55 0.00", "C -2.46 2.83 -0.01", "C 1.23 -4.97 0.00", "C 0.00 -2.93 -0.01", "C 1.22 -3.55 -0.01"], "bonded_minimum": ["Cl -0.99 0.61 0.00", "H 0.02 -1.79 0.00", "C -1.23 3.54 0.00", "C -0.05 2.85 0.00", "C 2.46 -2.84 0.00", "C 2.55 -1.47 0.00", "C 2.54 1.45 0.00", "C 3.69 0.71 0.00", "C 1.19 3.51 0.00", "C 2.44 2.81 0.00", "C 3.70 -0.72 0.00", "C -3.67 -3.52 0.00", "C -4.91 -1.42 0.00", "C -4.92 1.43 0.00", "C -3.69 0.72 0.00", "C -1.23 -4.96 0.00", "C -2.44 -2.79 0.00", "C -1.21 -3.54 0.00", "C -3.68 -0.71 0.00", "C -2.48 -1.39 0.00", "C -2.51 1.45 0.00", "C -3.70 3.55 0.00", "C -2.48 2.84 0.00", "C 1.22 -4.97 0.00", "C 0.01 -2.87 0.00", "C 1.22 -3.55 0.00"]}, "notes_on_the_results": {"doubts": ["1 of the proposed minima didn't relax in DFT, and could be lower."]}, "run_times": ["r²SCAN+rVV10 relaxations of the perfect sheet's unit in VASP, at eight lattice constants (2 atoms): 292 s on 8 vCPUs (AMD EPYC).", "r²SCAN+rVV10 relaxation in VASP, with any trials of other spin states, 6 runs (66 to 68 atoms): 2,184 to 23,841 s each on 16 vCPUs (AMD EPYC, Intel Xeon).", "r²SCAN+rVV10 relaxation in VASP, with any trials of other spin states (2 atoms): 515 s on 8 vCPUs (AMD EPYC).", "a search for resting places and paths, by the learned potential PET-MAD-S 1.6 (68 atoms): 202 s on 8 vCPUs (Intel Xeon).", "single points in VASP, with any trials of other spin states, by r²SCAN+rVV10, rev-vdW-DF2, RPBE+D3(0), 3 runs (66 to 68 atoms): 5,968 to 8,698 s each on 16 vCPUs (AMD EPYC).", "single points in VASP, with any trials of other spin states, by r²SCAN+rVV10, HSE06+D3(BJ), 3 runs (66 to 68 atoms): 2,584 to 7,160 s each on 32 vCPUs (AMD EPYC, Intel Xeon).", "the guest's vibrations by finite differences, in r²SCAN+rVV10, in VASP (2 atoms): 434 s on 8 vCPUs (AMD EPYC).", "single points in VASP, with any trials of other spin states, by r²SCAN+rVV10, rev-vdW-DF2, RPBE+D3(0) (2 atoms): 154 s on 8 vCPUs (AMD EPYC).", "single points in VASP, with any trials of other spin states, by r²SCAN+rVV10, HSE06+D3(BJ) (2 atoms): 148 s on 8 vCPUs (AMD EPYC).", "single points in VASP, with any trials of other spin states, by r²SCAN+rVV10 (2 atoms): 54 s on 8 vCPUs (AMD EPYC)."]}